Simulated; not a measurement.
{"formula": "SbI5F6", "space_group": "P-1", "property": "Bader charges", "method": {"name": "r²SCAN+rVV10, with Bader's analysis of the density", "program": "our DFT code", "known_error": "In our tests on over 100 crystals, our DFT code's and VASP's mean charges of an element differed by 0.01 e in the median, and by about 0.3 e at most, in perchlorates, where our DFT code's match a calculation with all the electrons."}, "notes": ["Sites are numbered by element in the order of the structure's list, and are given only where an element's atoms differ by 0.05 e or more.", "A Bader charge is not an oxidation state: in a salt it's usually smaller, and in an alloy it also counts how the atoms share the space.", "Our own script averages the atoms' charges, and gives any maximum of the density on a bond between two like atoms of a non-metal or metalloid to those atoms.", "The values leave out spin–orbit coupling."], "caution": "The crystal's structure or ground state is in some doubt; see the notes after the results.", "structure": {"cell": {"a": 8.025, "b": 8.223, "c": 15.298, "alpha": 97.78, "beta": 96.27, "gamma": 110.01}, "sites": [["Sb", "1a", 0, 0, 0], ["Sb", "2i", 0.4834, 0.1325, 0.3461], ["I", "1b", 0, 0, 0.5], ["I", "2i", 0.0347, 0.3135, 0.2632], ["I", "2i", 0.1516, 0.2638, 0.7616], ["I", "2i", 0.1666, 0.5377, 0.4196], ["I", "2i", 0.2446, 0.5738, 0.1644], ["I", "2i", 0.3038, 0.2851, 0.6115], ["I", "2i", 0.3387, 0.5893, 0.9107], ["I", "2i", 0.4555, 0.8281, 0.0707], ["F", "2i", 0.0146, 0.1762, 0.9293], ["F", "2i", 0.1037, 0.889, 0.9152], ["F", "2i", 0.2308, 0.1367, 0.0647], ["F", "2i", 0.2541, 0.0258, 0.2746], ["F", "2i", 0.2814, 0.7586, 0.5835], ["F", "2i", 0.3975, 0.2563, 0.4345], ["F", "2i", 0.4149, 0.9806, 0.7382], ["F", "2i", 0.4333, 0.9428, 0.4077], ["F", "2i", 0.4694, 0.6735, 0.7136]], "relaxed_in": "r²SCAN+rVV10", "starting_structure": "a measured one from the Crystallography Open Database"}, "values": {"mean_charges_e": {"Sb": 3.39, "I": 0.2, "F": -0.73}, "charges_of_unlike_sites_e": {"I1": 0.14, "I2": 0.26, "I3": 0.22, "I4": 0.17, "I5": 0.11, "I6": 0.34, "I7": 0.14, "I8": 0.2}, "mean_basin_volumes_Å3": {"Sb": 8.2, "I": 40.0, "F": 16.7}}, "ground_state": {"method": "r²SCAN+rVV10", "program": "our DFT code", "energy_above_hull_meV_per_atom": 0, "magnetic_order": "none"}, "notes_on_the_results": {"notes": ["The remaining notes are on the crystal's structure and ground state.", "Its volume ends 7% smaller than in the measured structure from which it began. The calculation leaves out thermal and zero-point expansion.", "In our tests on crystals of molecules, so narrow a gap in r²SCAN+rVV10 was typically 25 to 40% narrower than HSE06's, which may itself be too narrow."]}, "run_times": {"this_property": ["Our DFT code, r²SCAN+rVV10 single point with Bader charges (36 atoms, 40 k-points): 44 s on 16 vCPUs (Intel Xeon)."]}}